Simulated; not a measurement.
{"material": "Ru₂P on β-Ga₂O₃(001)", "family": "contacts to zinc oxide and gallium oxide", "design": {"semiconductor": "beta-Ga2O3", "face": "(001)", "contact": "Ru2P"}, "name": "Ru₂P on β-Ga₂O₃(001)", "semiconductor": "beta-Ga2O3", "semiconductor_face": "(001)", "contact": "Ru2P", "contact_structure": "relaxed from COD 9009203", "contact_space_group": "Pnma", "spin": "none, so any magnetic order is left out", "terminating_element": null, "segregated_element": null, "method": "Periodic cells of alternating semiconductor and contact, each with two interfaces and its own orientation of the contact, which takes the strain. The learned potential PET-MAD chose each cell's endings and arrangement. The DFT code then relaxed all but the semiconductor's middle in r²SCAN (PAW, 480 eV). A barrier joins r²SCAN's Fermi level to the bulk's HSE06 band edges through the electrostatic potential in that middle. It and the interface energy are means of the cell's two interfaces. The interface energy is against the bulk semiconductor and the strained contact, whose strain energy is the learned potential's, at the chemical potentials given, which are in the middle of any range that is left free, and against the pure element for any added atoms. That with no reservoir has each cell at the potentials that favour it least, of those that the two crystals allow. A relaxation has settled once its forces are under 0.12 eV/Å and the next step promises under 0.03 eV, or once they are under 0.35 eV/Å and two steps have gained under 0.03 eV.", "check_against_measurements": {"summary": "This method failed its comparison with measurements on such contacts. Against published electron barriers of 28 contacts on ZnO and β-Ga₂O₃, it was 0.57 eV off (root mean square), and 0.28 eV too low on average. The difference between two contacts was 0.75 eV off, which is worse than the 0.25 eV of predicting none, as it makes barriers vary with the metal far more than measured ones do. Compounds and interface energies are unchecked. That comparison came before the search was made to favour stoichiometric faces, and a rerun of most of its cases was still worse than predicting none. The calculated gaps of ZnO and β-Ga₂O₃ are only 2.50 and 4.19 eV, against a measured 3.35 (as quoted in Allen's thesis, University of Canterbury, 2008) and 4.88 (as quoted by Mock et al., Physical Review B 96, 245205, 2017), so hole barriers are probably too low. So these values are this method's, and aren't known to be a real contact's.", "properties": {}}, "notes": ["with one cell, the barrier is that of the arrangement found, and another search could give a different one", "every interface is clean and at 0 K; the search lets the outer 3 to 4 Å of each crystal mix, which for a reactive metal can take up most or all of the contact, as that may be only 11 Å thick", "the search is short and can miss the lowest arrangement, and the barriers have no image lowering or band bending", "the k-mesh is shifted to leave out the zone's centre, so states at a band's very edge aren't sampled; a negative barrier means that the Fermi level lies in the band, and its size is rough", "in choosing the cells, any more or less O than a stoichiometric face has was priced at whichever end of the semiconductor's range of chemical potentials favours it least"], "caution": "Some of these results are doubtful; see the notes after them.", "electron_barrier_eV": 1.14, "hole_barrier_eV": 3.04, "hse06_band_gap_eV": 4.19, "interface_energy_J_per_m2": 1.79, "interface_energy_with_no_reservoir_J_per_m2": 1.9, "values_are": "means over the cells", "cells_without_a_result": 0, "barrier_standard_error_eV": 0.27, "barrier_standard_error_is": "from the 0.27 eV by which such a contact's cells usually scatter", "chemical_potentials_against_the_elements_eV": {"Ga": -2.61, "O": -1.74, "Ru": -0.33, "P": -0.66}, "cells": [{"contact_face": "(001)", "contact_strains_percent": [5.8, 4.0], "area_angstrom2": 74.5, "formula": "Ga64O96P24Ru45", "electron_barrier_eV": 1.14, "hole_barrier_eV": 3.04, "interface_energy_J_per_m2": 1.79, "rough_electron_barriers_at_the_semiconductors_upper_and_lower_faces_from_the_field_in_its_middle_eV": [1.27, 1.02], "k_mesh": [4, 2, 1], "largest_force_eV_per_angstrom": 0.096, "relaxation_settled": true, "thickest_mixed_layer_angstrom": 0.0, "contact_atoms": 69, "contact_atoms_over_3.6_angstrom_from_the_semiconductors": 40, "structure_from_the_learned_potential": {"lattice_angstrom": [[-6.077, 0.0, 0.0], [0.0, -12.256, 0.0], [1.258, 1.679, 35.918]], "species": ["Ru", "Ru", "Ru", "P", "P", "Ru", "P", "Ru", "Ru", "Ru", "Ru", "P", "P", "Ru", "P", "Ru", "O", "O", "O", "O", "Ga", "Ga", "Ga", "O", "Ga", "O", "O", "O", "Ga", "Ga", "Ga", "Ga", "O", "O", "O", "O", "O", "O", "O", "O", "Ga", "Ga", "Ga", "Ga", "O", "O", "O", "O", "Ga", "Ga", "Ga", "Ga", "O", "O", "O", "O", "O", "O", "O", "O", "Ga", "Ga", "Ga", "Ga", "O", "O", "O", "O", "Ga", "Ga", "Ga", "Ga", "O", "O", "O", "O", "O", "O", "O", "O", "Ga", "Ga", "Ga", "Ga", "O", "O", "O", "O", "Ga", "Ga", "Ga", "Ga", "O", "O", "O", "O", "O", "O", "O", "O", "Ga", "Ga", "Ga", "Ga", "O", "O", "O", "O", "Ga", "Ga", "Ga", "Ga", "O", "O", "O", "O", "O", "O", "O", "O", "Ga", "Ga", "Ga", "Ga", "O", "O", "O", "O", "Ga", "Ga", "Ga", "Ga", "O", "O", "O", "O", "O", "O", "O", "O", "Ga", "Ga", "Ga", "Ga", "O", "O", "O", "O", "Ga", "Ga", "Ga", "Ga", "O", "O", "O", "O", "O", "O", "O", "O", "Ga", "Ga", "Ga", "Ga", "O", "O", "O", "O", "Ga", "Ga", "Ga", "Ga", "O", "O", "O", "O", "Ru", "Ru", "P", "P", "Ru", "P", "Ru", "Ru", "Ru", "Ru", "P", "Ru", "P", "P", "Ru", "Ru", "Ru", "Ru", "Ru", "Ru", "P", "P", "P", "Ru", "Ru", "Ru", "Ru", "Ru", "Ru", "P", "P", "P", "Ru", "Ru", "Ru", "Ru", "Ru", "Ru", "P", "P", "P", "Ru", "Ru", "Ru", "Ru", "Ru", "Ru", "P", "P", "P", "Ru", "Ru", "Ru"], "cartesian_positions_angstrom": [[-5.884, -2.98, -14.249], [0.011, -11.448, -14.053], [-5.459, -7.252, -13.775], [-4.051, -1.32, -13.797], [-3.854, -5.483, -13.468], [-1.776, -1.136, -13.544], [-3.989, -9.138, -13.357], [-1.568, -5.163, -13.441], [-1.712, -9.397, -13.272], [-3.75, -11.436, -12.747], [-3.486, -3.257, -12.674], [-1.138, -3.068, -12.465], [-1.469, -11.485, -12.308], [-3.023, -7.327, -12.105], [-0.751, -6.806, -12.094], [-5.529, -1.25, -12.128], [-1.38, -11.924, -10.739], [-4.55, -12.07, -10.783], [-0.168, -6.245, -10.697], [-3.093, -5.973, -10.543], [-4.408, -8.736, -10.334], [-1.589, -8.805, -10.285], [-3.065, -2.848, -10.227], [-6.01, -9.705, -10.103], [-6.07, -2.752, -10.133], [-3.026, -9.933, -9.851], [-4.613, -3.851, -9.833], [-1.505, -3.775, -9.716], [-3.047, -11.79, -9.496], [-5.981, -11.602, -9.484], [-4.555, -5.708, -9.394], [-1.602, -5.671, -9.382], [-3.011, -1.427, -8.952], [-4.574, -7.579, -8.81], [-1.55, -7.598, -8.795], [-6.061, -1.382, -8.83], [-1.489, -11.613, -8.173], [-0.016, -5.526, -8.126], [-4.542, -11.611, -8.134], [-3.057, -5.507, -8.011], [-1.492, -1.273, -7.453], [-0.016, -7.466, -7.435], [-4.573, -1.275, -7.425], [-3.045, -7.437, -7.389], [-0.006, -9.373, -7.168], [-4.563, -3.179, -7.129], [-3.037, -9.338, -7.092], [-1.506, -3.166, -7.078], [-1.527, -10.326, -6.796], [-6.075, -4.185, -6.8], [-4.554, -10.297, -6.776], [-3.034, -4.135, -6.76], [-4.581, -7.083, -6.27], [-3.032, -0.921, -6.306], [-1.511, -7.066, -6.264], [0.003, -0.884, -6.266], [-4.558, -10.791, -5.027], [-3.04, -4.646, -5.018], [-1.52, -10.79, -5.034], [0.003, -4.649, -5.038], [-4.557, -7.505, -4.484], [-3.038, -1.377, -4.484], [-1.519, -7.505, -4.484], [0.0, -1.377, -4.484], [-4.557, -2.371, -4.196], [-3.038, -8.498, -4.196], [-1.519, -2.371, -4.196], [0.0, -8.498, -4.196], [-4.557, -4.28, -3.866], [-3.038, -10.408, -3.866], [-1.519, -4.28, -3.866], [0.0, -10.408, -3.866], [-4.557, -6.171, -3.178], [-3.038, -0.043, -3.178], [-1.519, -6.171, -3.178], [0.0, -0.043, -3.178], [-4.557, -10.242, -2.462], [-3.038, -4.115, -2.462], [-1.519, -10.242, -2.462], [0.0, -4.115, -2.462], [-4.557, -12.133, -1.775], [-3.038, -6.005, -1.775], [-1.519, -12.133, -1.775], [0.0, -6.005, -1.775], [-4.557, -1.787, -1.445], [-3.038, -7.915, -1.445], [-1.519, -1.787, -1.445], [0.0, -7.915, -1.445], [-4.557, -8.908, -1.156], [-3.038, -2.78, -1.156], [-1.519, -8.908, -1.156], [0.0, -2.78, -1.156], [-4.557, -5.652, -0.616], [-3.038, -11.78, -0.616], [-1.519, -5.652, -0.616], [0.0, -11.78, -0.616], [-4.557, -9.376, 0.616], [-3.038, -3.248, 0.616], [-1.519, -9.376, 0.616], [0.0, -3.248, 0.616], [-4.557, -6.119, 1.156], [-3.038, -12.247, 1.156], [-1.519, -6.119, 1.156], [0.0, -12.247, 1.156], [-4.557, -0.985, 1.445], [-3.038, -7.113, 1.445], [-1.519, -0.985, 1.445], [0.0, -7.113, 1.445], [-4.557, -2.894, 1.775], [-3.038, -9.022, 1.775], [-1.519, -2.894, 1.775], [0.0, -9.022, 1.775], [-4.557, -4.785, 2.462], [-3.038, -10.913, 2.462], [-1.519, -4.785, 2.462], [0.0, -10.913, 2.462], [-4.557, -8.857, 3.178], [-3.038, -2.729, 3.178], [-1.519, -8.857, 3.178], [0.0, -2.729, 3.178], [-4.557, -10.747, 3.866], [-3.038, -4.619, 3.866], [-1.519, -10.747, 3.866], [0.0, -4.619, 3.866], [-4.557, -0.401, 4.196], [-3.038, -6.529, 4.196], [-1.519, -0.401, 4.196], [0.0, -6.529, 4.196], [-4.557, -7.522, 4.484], [-3.038, -1.394, 4.484], [-1.519, -7.522, 4.484], [0.0, -1.394, 4.484], [-4.555, -4.244, 5.023], [-3.038, -10.371, 5.037], [-1.519, -4.243, 5.011], [-0.001, -10.375, 5.036], [-4.551, -8.01, 6.299], [-3.048, -1.788, 6.273], [-1.515, -8.032, 6.27], [-0.0, -1.8, 6.261], [-1.516, -4.73, 6.765], [-4.546, -4.754, 6.774], [-0.003, -10.857, 6.793], [-3.037, -10.825, 6.804], [-3.027, -5.752, 7.05], [-6.074, -5.744, 7.046], [-4.553, -11.789, 7.148], [-1.526, -11.795, 7.167], [-4.567, -1.439, 7.406], [-1.524, -1.464, 7.414], [-0.005, -7.626, 7.426], [-3.023, -7.638, 7.451], [-1.535, -3.36, 8.0], [-4.554, -3.374, 8.036], [-6.062, -9.554, 8.172], [-3.022, -9.551, 8.202], [-6.083, -1.294, 8.788], [-3.06, -1.298, 8.855], [-1.514, -7.519, 8.831], [-4.543, -7.498, 8.949], [-6.071, -3.214, 9.364], [-3.136, -3.221, 9.435], [-1.442, -9.459, 9.517], [-4.585, -9.387, 9.523], [-0.017, -5.118, 9.65], [-3.073, -5.149, 9.673], [-4.518, -11.262, 10.012], [-1.43, -11.341, 10.082], [-1.518, -6.095, 10.088], [-4.608, -6.076, 10.223], [-2.995, -0.064, 10.271], [-5.986, -0.172, 10.328], [-1.539, -2.975, 10.442], [-4.676, -2.848, 10.646], [-2.962, -9.128, 10.763], [-0.028, -8.988, 10.838], [-1.076, -7.45, 12.191], [-1.528, -3.414, 12.304], [-2.879, -1.413, 12.395], [-3.12, -9.439, 12.347], [-5.157, -1.551, 12.33], [-2.706, -5.489, 12.467], [-5.025, -5.478, 12.672], [-5.38, -9.479, 12.809], [-3.456, -11.56, 13.285], [-3.37, -7.494, 13.624], [-5.739, -11.762, 13.508], [-3.514, -3.443, 13.896], [-5.828, -3.447, 13.675], [-5.663, -7.342, 13.855], [-1.682, -9.54, 14.08], [-1.456, -1.404, 14.118], [-1.324, -5.485, 14.227], [-4.497, -1.2, 15.038], [-4.308, -5.569, 15.474], [-4.322, -9.596, 15.281], [-2.458, -3.574, 15.862], [-2.513, -7.675, 15.676], [-2.721, -11.634, 15.45], [-0.14, -3.46, 15.948], [-0.234, -7.592, 16.001], [-0.424, -11.602, 15.671], [-2.068, -1.454, 16.779], [-1.968, -5.623, 16.959], [-2.009, -9.666, 16.897], [-5.823, -1.303, 16.9], [-5.742, -5.532, 17.206], [-5.795, -9.699, 17.011], [-3.882, -3.714, 17.604], [-3.908, -7.618, 17.451], [-4.162, -11.664, 17.209], [-1.12, -3.543, 18.67], [-1.09, -7.603, 18.795], [-0.86, -11.71, 18.585], [-2.762, -1.566, 18.912], [-2.843, -5.598, 19.079], [-2.771, -9.553, 18.994], [-5.056, -1.539, 19.015], [-5.14, -5.591, 19.378], [-5.054, -9.621, 19.115], [-3.397, -3.46, 20.298], [-3.418, -7.663, 20.343], [-3.299, -11.711, 19.944], [-5.696, -3.469, 20.358], [-5.715, -7.695, 20.545], [-5.569, -11.666, 20.36], [-1.298, -1.47, 20.619], [-1.499, -5.591, 20.949], [-1.338, -9.629, 20.741]]}, "structure_relaxed_in_r2scan": {"lattice_angstrom": [[-6.077, 0.0, 0.0], [0.0, -12.256, 0.0], [1.233, 1.702, 35.919]], "species": ["Ru", "Ru", "Ru", "P", "P", "Ru", "P", "Ru", "Ru", "Ru", "Ru", "P", "P", "Ru", "P", "Ru", "O", "O", "O", "O", "Ga", "Ga", "Ga", "O", "Ga", "O", "O", "O", "Ga", "Ga", "Ga", "Ga", "O", "O", "O", "O", "O", "O", "O", "O", "Ga", "Ga", "Ga", "Ga", "O", "O", "O", "O", "Ga", "Ga", "Ga", "Ga", "O", "O", "O", "O", "O", "O", "O", "O", "Ga", "Ga", "Ga", "Ga", "O", "O", "O", "O", "Ga", "Ga", "Ga", "Ga", "O", "O", "O", "O", "O", "O", "O", "O", "Ga", "Ga", "Ga", "Ga", "O", "O", "O", "O", "Ga", "Ga", "Ga", "Ga", "O", "O", "O", "O", "O", "O", "O", "O", "Ga", "Ga", "Ga", "Ga", "O", "O", "O", "O", "Ga", "Ga", "Ga", "Ga", "O", "O", "O", "O", "O", "O", "O", "O", "Ga", "Ga", "Ga", "Ga", "O", "O", "O", "O", "Ga", "Ga", "Ga", "Ga", "O", "O", "O", "O", "O", "O", "O", "O", "Ga", "Ga", "Ga", "Ga", "O", "O", "O", "O", "Ga", "Ga", "Ga", "Ga", "O", "O", "O", "O", "O", "O", "O", "O", "Ga", "Ga", "Ga", "Ga", "O", "O", "O", "O", "Ga", "Ga", "Ga", "Ga", "O", "O", "O", "O", "Ru", "Ru", "P", "P", "Ru", "P", "Ru", "Ru", "Ru", "Ru", "P", "Ru", "P", "P", "Ru", "Ru", "Ru", "Ru", "Ru", "Ru", "P", "P", "P", "Ru", "Ru", "Ru", "Ru", "Ru", "Ru", "P", "P", "P", "Ru", "Ru", "Ru", "Ru", "Ru", "Ru", "P", "P", "P", "Ru", "Ru", "Ru", "Ru", "Ru", "Ru", "P", "P", "P", "Ru", "Ru", "Ru"], "cartesian_positions_angstrom": [[-5.82, -2.998, -14.255], [0.055, -11.464, -14.048], [-5.367, -7.19, -13.734], [-3.978, -1.321, -13.818], [-3.819, -5.452, -13.458], [-1.698, -1.148, -13.561], [-3.962, -9.131, -13.341], [-1.529, -5.172, -13.421], [-1.697, -9.456, -13.293], [-3.697, -11.421, -12.823], [-3.426, -3.248, -12.729], [-1.067, -3.089, -12.465], [-1.415, -11.511, -12.295], [-2.936, -7.371, -12.095], [-0.674, -6.77, -12.065], [-5.473, -1.285, -12.135], [-1.372, -11.92, -10.721], [-4.551, -12.056, -10.785], [-0.14, -6.202, -10.662], [-3.084, -5.997, -10.536], [-4.394, -8.735, -10.331], [-1.595, -8.78, -10.279], [-3.109, -2.834, -10.261], [-6.014, -9.681, -10.092], [-6.078, -2.755, -10.106], [-3.019, -9.927, -9.824], [-4.621, -3.843, -9.762], [-1.54, -3.761, -9.723], [-3.052, -11.791, -9.518], [-5.974, -11.584, -9.496], [-4.557, -5.704, -9.41], [-1.612, -5.653, -9.373], [-3.021, -1.417, -8.934], [-4.571, -7.576, -8.794], [-1.544, -7.59, -8.768], [-6.056, -1.381, -8.81], [-1.484, -11.603, -8.164], [-0.022, -5.516, -8.105], [-4.549, -11.601, -8.127], [-3.059, -5.5, -7.998], [-1.49, -1.257, -7.467], [-0.017, -7.448, -7.437], [-4.568, -1.262, -7.435], [-3.044, -7.423, -7.394], [-0.006, -9.354, -7.134], [-4.561, -3.158, -7.078], [-3.038, -9.322, -7.059], [-1.505, -3.151, -7.054], [-1.528, -10.318, -6.801], [-6.073, -4.169, -6.799], [-4.555, -10.29, -6.78], [-3.032, -4.121, -6.763], [-4.58, -7.079, -6.259], [-3.026, -0.919, -6.294], [-1.513, -7.062, -6.249], [0.004, -0.885, -6.256], [-4.558, -10.773, -5.019], [-3.039, -4.631, -5.01], [-1.52, -10.772, -5.026], [0.002, -4.634, -5.027], [-4.557, -7.505, -4.484], [-3.038, -1.377, -4.484], [-1.519, -7.505, -4.484], [0.0, -1.377, -4.484], [-4.557, -2.371, -4.196], [-3.038, -8.498, -4.196], [-1.519, -2.371, -4.196], [0.0, -8.498, -4.196], [-4.557, -4.28, -3.866], [-3.038, -10.408, -3.866], [-1.519, -4.28, -3.866], [0.0, -10.408, -3.866], [-4.557, -6.171, -3.178], [-3.038, -0.043, -3.178], [-1.519, -6.171, -3.178], [0.0, -0.043, -3.178], [-4.557, -10.242, -2.462], [-3.038, -4.115, -2.462], [-1.519, -10.242, -2.462], [0.0, -4.115, -2.462], [-4.557, -12.133, -1.775], [-3.038, -6.005, -1.775], [-1.519, -12.133, -1.775], [0.0, -6.005, -1.775], [-4.557, -1.787, -1.445], [-3.038, -7.915, -1.445], [-1.519, -1.787, -1.445], [0.0, -7.915, -1.445], [-4.557, -8.908, -1.156], [-3.038, -2.78, -1.156], [-1.519, -8.908, -1.156], [0.0, -2.78, -1.156], [-4.557, -5.652, -0.616], [-3.038, -11.78, -0.616], [-1.519, -5.652, -0.616], [0.0, -11.78, -0.616], [-4.557, -9.376, 0.616], [-3.038, -3.248, 0.616], [-1.519, -9.376, 0.616], [0.0, -3.248, 0.616], [-4.557, -6.119, 1.156], [-3.038, -12.247, 1.156], [-1.519, -6.119, 1.156], [0.0, -12.247, 1.156], [-4.557, -0.985, 1.445], [-3.038, -7.113, 1.445], [-1.519, -0.985, 1.445], [0.0, -7.113, 1.445], [-4.557, -2.894, 1.775], [-3.038, -9.022, 1.775], [-1.519, -2.894, 1.775], [0.0, -9.022, 1.775], [-4.557, -4.785, 2.462], [-3.038, -10.913, 2.462], [-1.519, -4.785, 2.462], [0.0, -10.913, 2.462], [-4.557, -8.857, 3.178], [-3.038, -2.729, 3.178], [-1.519, -8.857, 3.178], [0.0, -2.729, 3.178], [-4.557, -10.747, 3.866], [-3.038, -4.619, 3.866], [-1.519, -10.747, 3.866], [0.0, -4.619, 3.866], [-4.557, -0.401, 4.196], [-3.038, -6.529, 4.196], [-1.519, -0.401, 4.196], [0.0, -6.529, 4.196], [-4.557, -7.522, 4.484], [-3.038, -1.394, 4.484], [-1.519, -7.522, 4.484], [0.0, -1.394, 4.484], [-4.556, -4.263, 5.015], [-3.04, -10.384, 5.027], [-1.52, -4.26, 5.002], [-0.002, -10.39, 5.028], [-4.556, -8.017, 6.289], [-3.054, -1.792, 6.26], [-1.517, -8.038, 6.26], [-0.007, -1.808, 6.247], [-1.521, -4.749, 6.765], [-4.55, -4.769, 6.777], [-0.012, -10.861, 6.799], [-3.046, -10.825, 6.807], [-3.031, -5.768, 7.028], [-6.078, -5.76, 7.019], [-4.56, -11.802, 7.114], [-1.537, -11.808, 7.132], [-4.577, -1.453, 7.405], [-1.53, -1.477, 7.414], [-0.01, -7.637, 7.439], [-3.03, -7.653, 7.46], [-1.546, -3.372, 7.98], [-4.563, -3.381, 8.016], [-6.072, -9.559, 8.167], [-3.033, -9.557, 8.198], [-6.093, -1.3, 8.764], [-3.073, -1.31, 8.822], [-1.528, -7.523, 8.815], [-4.564, -7.504, 8.93], [-6.084, -3.224, 9.359], [-3.152, -3.244, 9.44], [-1.448, -9.466, 9.529], [-4.61, -9.374, 9.55], [-0.045, -5.123, 9.624], [-3.115, -5.175, 9.654], [-4.548, -11.259, 9.983], [-1.46, -11.363, 10.058], [-1.543, -6.098, 10.082], [-4.657, -6.081, 10.252], [-3.037, -0.061, 10.22], [-6.009, -0.19, 10.336], [-1.558, -2.968, 10.418], [-4.666, -2.875, 10.609], [-2.966, -9.13, 10.756], [-0.045, -8.998, 10.846], [-1.035, -7.435, 12.206], [-1.443, -3.416, 12.302], [-2.798, -1.431, 12.487], [-3.087, -9.427, 12.346], [-5.067, -1.549, 12.296], [-2.646, -5.471, 12.455], [-5.009, -5.451, 12.722], [-5.342, -9.515, 12.888], [-3.364, -11.544, 13.318], [-3.334, -7.484, 13.613], [-5.657, -11.79, 13.53], [-3.451, -3.398, 13.851], [-5.778, -3.392, 13.723], [-5.61, -7.32, 13.872], [-1.636, -9.488, 14.079], [-1.235, -1.304, 14.073], [-1.295, -5.457, 14.245], [-4.473, -1.191, 15.043], [-4.202, -5.549, 15.48], [-4.284, -9.548, 15.32], [-2.463, -3.568, 15.846], [-2.475, -7.606, 15.681], [-2.648, -11.628, 15.473], [-0.139, -3.474, 15.998], [-0.186, -7.548, 16.021], [-0.345, -11.539, 15.724], [-2.04, -1.436, 16.731], [-1.893, -5.581, 16.982], [-1.975, -9.625, 16.855], [-5.802, -1.291, 16.88], [-5.66, -5.507, 17.206], [-5.754, -9.643, 17.028], [-3.859, -3.692, 17.587], [-3.838, -7.561, 17.49], [-4.101, -11.646, 17.206], [-1.052, -3.571, 18.716], [-1.039, -7.564, 18.788], [-0.822, -11.675, 18.554], [-2.699, -1.506, 18.886], [-2.783, -5.565, 19.099], [-2.739, -9.519, 18.962], [-5.001, -1.528, 18.989], [-5.081, -5.557, 19.392], [-5.022, -9.574, 19.14], [-3.324, -3.422, 20.262], [-3.379, -7.644, 20.336], [-3.256, -11.677, 19.922], [-5.633, -3.438, 20.393], [-5.686, -7.642, 20.55], [-5.534, -11.654, 20.334], [-1.214, -1.435, 20.572], [-1.38, -5.556, 20.9], [-1.308, -9.65, 20.681]]}}], "notes_on_the_results": {"notes": ["the search could add or remove atoms at the chemical potentials given, as if from a reservoir, and the interface energy includes what that gained; had the two crystals been their only source, with pure elements left over, the same cells would give 1.90 J/m², or less if those elements reacted in turn", "the valence edge is the highest level on the k-mesh, without spin–orbit coupling, so the gap and the hole barrier may be a little over this method's converged values"]}, "run_times": ["structure search with the learned potential PET-MAD (229 atoms): 1,240 s on 16 vCPUs (AMD EPYC).", "r²SCAN relaxation (229 atoms): 516 s on 16 vCPUs (Intel Xeon).", "r²SCAN single point (229 atoms): 1,012 s on 16 vCPUs (Intel Xeon)."]}